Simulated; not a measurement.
{"formula": "EuC2", "space_group": "C2/c", "property": "Bader charges", "method": {"name": "r²SCAN, with Bader's analysis of the density", "program": "our DFT code", "known_error": "In our tests on over 100 crystals, our DFT code's and VASP's mean charges of an element differed by 0.01 e in the median, and by about 0.3 e at most, in perchlorates, where our DFT code's match a calculation with all the electrons."}, "notes": ["A Bader charge is not an oxidation state: in a salt it's usually smaller, and in an alloy it also counts how the atoms share the space.", "Our own script averages the atoms' charges, and gives any maximum of the density on a bond between two like atoms of a non-metal or metalloid to those atoms.", "Electrons between the atoms, as in an electride, count as an atom's unless the density has a maximum there.", "The remaining notes are on the crystal's structure and ground state.", "A real form can lie above another if it is made at high pressure or temperature. DFT can also misrank two forms, as r²SCAN puts rutile above anatase, and hcp Co above bcc.", "r²SCAN puts Eu's filled 4f levels too high, which narrows the gap of a compound of divalent Eu or closes it, and its volume can be 5% too small. It also binds trivalent Eu too weakly, by about 0.6 eV for each Eu atom beyond its usual error, in our test against measurement.", "r²SCAN can choose the wrong magnetic order in a metal."], "caution": "The crystal's structure or ground state is in some doubt; see the notes after the results.", "values": {"mean_charges_e": {"Eu": 1.64, "C": -0.82}, "mean_basin_volumes_Å3": {"Eu": 18.5, "C": 16.1}}, "structure": {"cell": {"a": 6.771, "b": 4.286, "c": 7.259, "beta": 105.57}, "sites": [["Eu", "4e", 0, 0.1812, 0.25], ["C", "8f", 0.2107, 0.361, 0.9451]], "relaxed_in": "r²SCAN", "starting_structure": "a calculated one from the Materials Project"}, "ground_state": {"method": "r²SCAN", "program": "our DFT code", "energy_above_hull_meV_per_atom": 44, "magnetic_order": "antiferromagnetic", "kind_of_order_is_decided_in_this_method": false}, "notes_on_the_results": {"notes": ["The remaining notes are on the crystal's structure and ground state.", "Another structure of this formula, one from the Materials Project in space group I4/mmm, lies 7 meV per atom below the crystal.", "The magnetic order is undecided, since the lowest states are too close to rank with confidence.", "In its magnetic order, a distortion strains the crystal by up to 0.6% and shifts atoms by up to 0.02 Å, which is averaged out in the structure that is given."]}, "run_times": {"this_property": ["Our DFT code, r²SCAN single point with Bader charges (12 atoms, 432 k-points, spin-polarised): 52 s on 16 vCPUs (AMD EPYC)."]}}